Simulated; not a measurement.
{"formula": "SrCd2Sb2", "space_group": "P-3m1", "property": "Seebeck coefficient against doping and temperature", "of": {"carriers": "holes"}, "method": {"name": "Boltzmann equation at a constant relaxation time, on r²SCAN's bands with spin–orbit coupling and without rVV10", "program": "The DFT code and BoltzTraP2 26.3.1", "known_error": "In our tests on 18 doped crystals with gaps under 1 eV in r²SCAN, it missed 76 measured coefficients by 24 μV/K in the median, and nine in ten by under 100."}, "notes": ["BoltzTraP2 interpolated the bands from 245 k-points that symmetry leaves distinct, and misses further points near the edges by about 1 meV.", "Each mass is that of one parabolic band with as many holes and the same conductivity or Seebeck coefficient. Those are of the holes alone, and count the undoped crystal's own among them.", "The values without an axis are for grains of all orientations side by side.", "While one sign of carrier conducts, the coefficient depends on how the relaxation time changes with energy, and not on its length. The second set of values has scattering in proportion to the density of states, which in doped crystals missed measurements by more, nearly always falling short, and sometimes had the wrong sign.", "Doping only moves the Fermi level in the static crystal's bands, which is crude at 10²¹ per cm³. Phonon drag and polarons are left out, and whether the crystal can be so doped or so heated isn't calculated.", "The remaining notes are on the crystal's structure and ground state.", "The ground state's two gaps alone don't show whether spin–orbit coupling has inverted the bands.", "With spin–orbit coupling a gap in r²SCAN+rVV10 is usually too narrow, unless the bands are inverted, so it needn't be nearer the real one than the gap without."], "caution": "Some of these results are doubtful; see the notes after them.", "values": {"net_doping_per_cm3": [1e+18, 1e+19, 1e+20, 1e+21], "seebeck_coefficient_microvolt_per_K": {"300 K": [271, 154, 79, null], "600 K": [-70, 202, 135, null], "900 K": [-83, 32, 170, null]}, "seebeck_coefficient_with_scattering_by_density_of_states_microvolt_per_K": {"300 K": [186, 37, 48, null], "600 K": [-50, 90, 71, null], "900 K": [-105, -40, 84, null]}, "seebeck_coefficient_by_axis_microvolt_per_K": {"a": {"300 K": [253, 135, 79, null], "600 K": [-132, 164, 134, null], "900 K": [-137, -34, 165, null]}, "c": {"300 K": [363, 215, 80, null], "600 K": [359, 306, 137, null], "900 K": [314, 308, 180, null]}}, "conductivity_over_relaxation_time_1e18_per_ohm_m_s": {"300 K": [0.13, 0.91, 7.1, null], "600 K": [0.58, 0.91, 7.0, null], "900 K": [2.0, 1.9, 6.9, null]}, "conductivity_over_relaxation_time_by_axis_1e18_per_ohm_m_s": {"a": {"300 K": [0.16, 1.0, 6.9, null], "600 K": [0.76, 1.0, 6.9, null], "900 K": [2.6, 2.3, 6.8, null]}, "c": {"300 K": [0.062, 0.64, 7.6, null], "600 K": [0.22, 0.74, 7.3, null], "900 K": [0.71, 1.1, 7.0, null]}}, "undoped_seebeck_coefficient_microvolt_per_K": {"300 K": -154, "600 K": -125, "900 K": -94}, "undoped_seebeck_coefficient_with_scattering_by_density_of_states_microvolt_per_K": {"300 K": 43, "600 K": -88, "900 K": -111}, "undoped_seebeck_coefficient_by_axis_microvolt_per_K": {"a": {"300 K": -194, "600 K": -178, "900 K": -146}, "c": {"300 K": 336, "600 K": 351, "900 K": 312}}, "undoped_conductivity_over_relaxation_time_1e18_per_ohm_m_s": {"300 K": 0.039, "600 K": 0.62, "900 K": 2.0}, "undoped_conductivity_over_relaxation_time_by_axis_1e18_per_ohm_m_s": {"a": {"300 K": 0.054, "600 K": 0.83, "900 K": 2.7}, "c": {"300 K": 0.0089, "600 K": 0.18, "900 K": 0.68}}, "undoped_carriers_of_each_sign_per_cm3": {"300 K": 1.1e+17, "600 K": 2.4e+18, "900 K": 8.9e+18}, "fermi_level_below_the_valence_band_top_eV": {"300 K": [-0.02, 0.06, 0.19, null], "600 K": [-0.07, 0.01, 0.17, null], "900 K": [-0.08, -0.04, 0.14, null]}, "conductivity_mass_in_electron_masses": {"300 K": [0.23, 0.31, 0.39, null], "600 K": [0.34, 0.36, 0.4, null], "900 K": [0.39, 0.39, 0.42, null]}, "seebeck_mass_in_electron_masses": {"300 K": [0.21, 0.3, 0.59, null], "600 K": [0.4, 0.44, 0.57, null], "900 K": [0.51, 0.52, 0.57, null]}, "highest_power_factor_over_relaxation_time_1e10_W_per_m_K2_s": {"300 K": 4.6, "600 K": 13, "900 K": 23}, "doping_at_that_power_factor_per_cm3": {"300 K": 8e+19, "600 K": 1e+20, "900 K": 2e+20}, "seebeck_coefficient_at_that_power_factor_microvolt_per_K": {"300 K": 90, "600 K": 123, "900 K": 125}, "with_a_coefficient_of_at_least_100_microvolt_per_K": {"highest_power_factor_over_relaxation_time_1e10_W_per_m_K2_s": {"300 K": 4.5}, "doping_at_that_power_factor_per_cm3": {"300 K": 6e+19}, "seebeck_coefficient_at_that_power_factor_microvolt_per_K": {"300 K": 100}}, "gap_of_these_bands_eV": 0.17}, "structure": {"cell": {"a": 4.723, "c": 7.816}, "sites": [["Sr", "1a", 0, 0, 0], ["Cd", "2d", "1/3", "2/3", 0.3691], ["Sb", "2d", "1/3", "2/3", 0.7496]], "relaxed_in": "r²SCAN+rVV10", "starting_structure": "a measured one from the Crystallography Open Database"}, "ground_state": {"method": "r²SCAN+rVV10", "program": "dft", "energy_above_hull_meV_per_atom": 0, "magnetic_order": "none"}, "notes_on_the_results": {"notes": ["The undoped crystal's own electrons and holes change the coefficient by 10 μV/K or more up to 10¹⁸ per cm³ at 300 K, up to 10¹⁹ at 600 K and up to 10¹⁹ at 900 K, and the second set's often at heavier doping and lower temperature too. Those values, of which some even have their sign reversed, hang on the gap, and on giving electrons and holes the same relaxation time. r²SCAN usually makes a gap too narrow. HSE06 gives these bands a gap of 0.40 eV.", "The bands have a gap of 0.17 eV, against a gap of 0.39 eV without spin–orbit coupling.", "Within 0.3 eV of their top, the valence bands have maxima at Γ (one valley) and at Γ (one valley, 0.15 eV lower).", "The undoped values hang on the gap, and the coefficient above all on the assumption that electrons and holes have the same relaxation time. At 300 K the two sets disagree even in its sign, so the bands alone don't settle it.", "A null Seebeck coefficient at one doping is where the Fermi level would lie over 0.5 eV beyond the gap, which wasn't calculated.", "The highest power factor is sought among the dopings of 10¹⁷ to 10²¹ per cm³ that give the coefficient the carriers' own sign, and leave the Fermi level within 0.5 eV of the gap. At 300 K its coefficient is under 100 μV/K in size, so the carriers' own conduction of heat would leave a poor thermoelectric.", "The remaining notes are on the crystal's structure and ground state.", "In r²SCAN+rVV10, a gap as narrow as this crystal's is often half the real one, or less."]}, "run_times": {"this_property": ["r²SCAN single point, 2 runs (5 atoms): 5 s (75 k-points) and 6 s (288 k-points) on 4 vCPUs (AMD EPYC).", "r²SCAN single point with band energies, 5 runs (5 atoms, 196 k-points): from 6 s (bands at 18 k-points) to 13 s (bands at 117 k-points) on 4 vCPUs (AMD EPYC), summing to 39 s.", "r²SCAN+SOC single point with band energies, 4 runs (5 atoms, 144 k-points): from 10 s (bands at 38 k-points) to 14 s (bands at 84 k-points) on 16 vCPUs (AMD EPYC), summing to 47 s.", "BoltzTraP2, band interpolation and Boltzmann transport (5 atoms, 6 bands, 245 irreducible k-points): 13 s on 4 vCPUs (Intel Xeon).", "BoltzTraP2, band interpolation and search for valleys (5 atoms, 6 bands, 245 irreducible k-points): 9 s on 4 vCPUs (Intel Xeon).", "Together these used 17 vCPU-minutes."]}}